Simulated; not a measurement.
{"material": "amorphous Al₀.₈Hf₀.₂O₁.₆ on monolayer WS₂", "family": "amorphous insulators on monolayer channels", "design": {"channel": "WS2", "host": "Al", "guest": "Hf", "share": 0.2, "nitrogen": 0}, "what": "one periodic stack of amorphous Al₀.₈Hf₀.₂O₁.₆ and monolayer WS₂, with two interfaces", "formula": "Al40Hf10W12H8O84S24", "method": "A stack is periodic, with one perfect trigonal prismatic sheet of 12 formula units between the two faces of a film of the insulator. The film was melted and quenched alone by the learned potential PET-MAD, with every mass set to 25 u, and four hydrogens on each face, which extra anions balance (two H₂O in an oxide). Restraints kept it within 21 Å, the anions apart, and each hydrogen on an anion near its face. That potential, with D3's dispersion, laid the sheet on the film and set the stack's height. Then r²SCAN+rVV10 relaxed its atoms for up to about eight steps at Γ, and r²SCAN at one other k-point lined up the sheet and the film's middle by the potentials at their atoms. The insulator's edges are medians over 6 cells of the glass alone, which PET-MAD quenched and r²SCAN relaxed. They are from PBE0 with 1/ε∞ of exact exchange, in one snapshot of PET-MAD's zero-point and 300 K vibrations. The sheet is cut from the 2H crystal, as r²SCAN+rVV10 relaxes that. Its edges are the free sheet's in HSE06, each moved as spin–orbit coupling moves r²SCAN's. The code is our DFT code, but for the crystal, the spin–orbit shifts and the glass's ε∞, which are VASP's.", "check_against_measurements": {"summary": "This method failed its check, against 20 barriers for holes by photoemission on MoS₂ and WS₂ of one or more layers. A change of insulator was 1.31 eV off (root mean square), where 0.5 was allowed and predicting no change gives 1.28. The values were 1.0 eV off, and the worst, one each of TiO₂ and ZnO, 2.5 eV. Three changes of channel on silica were 0.95 eV off, against 0.57. Six conduction edges by internal photoemission were from 0.4 eV too low to 1.4 eV too high. These figures are from before hydrogen was tethered to the anions in the melt. The channel's gap, which the barrier for electrons subtracts, is unchecked, as are the density, the permittivity and the bonds.", "properties": {}}, "caveats": ["The barriers rest on the dipoles of the film's faces, which the potential and the assumed amount of hydrogen set, and the standard errors leave that out. The potential feels no long-range field, and nothing keeps a film unpolarised. So a stack's barriers are for the film's middle, between faces whose own can differ by 2 eV. An insulator that is grown on a sheet may meet it quite differently, and its screening of the sheet's gap isn't included.", "A stack has a gap if r²SCAN gives it over 0.3 eV at its one k-point. The others are averaged in, and the mean is unsound if they are the majority.", "By our own rule, a cell is partly crystallised if its cations' strongest Bragg peak is over half a perfect crystal's. Glassy ones have 0.15 to 0.4 of it, and some lie between.", "The hybrid's gaps of these glasses can miss those of real films by about 2 eV either way. Silica's is 9.9 eV against a measured 8.9 (Afanas'ev and Stesmans, 2000).", "The quick quench leaves defects in some films, such as molecules of water, or silicon with under four anions."], "against_photoemission": "This very pair wasn't compared. In the check's Al₂O₃ on monolayer WS₂, the barrier for holes is 0.32 eV above one group's measured value. This design may miss by another amount.", "this_stack": {"electron_barrier_ev": 2.357, "hole_barrier_ev": 2.634, "r2scan_gap_at_one_k_point_ev": 2.442}, "mean_of_all_stacks": {"electron_barrier_ev": 1.955, "hole_barrier_ev": 3.032, "percent_with_a_gap": 100.0}, "partly_crystallised": false, "strongest_bragg_peak_of_the_cations": 0.285, "closest_pair_across_without_hydrogen": {"atoms": "S–O", "angstrom": 2.86}, "hydrogens_on_no_anion": 0, "oxygens_with_two_or_more_hydrogens": 1, "quench_ps": 13.8, "structure_from_learned_potential": {"lattice_angstrom": [[10.97, 0.0, 0.0], [-5.485, 9.5, 0.0], [0.0, 0.0, 25.553]], "sites_fractional": [["W", 0.1992, 0.6768, 0.0658], ["S", 0.8672, 0.3456, 0.0073], ["S", 0.8674, 0.344, 0.128], ["W", 0.366, 0.0102, 0.0662], ["S", 0.031, 0.6757, 0.0052], ["S", 0.033, 0.6791, 0.1267], ["W", 0.1994, 0.1766, 0.0657], ["S", 0.8651, 0.8424, 0.0045], ["S", 0.8663, 0.8442, 0.1269], ["W", 0.3666, 0.5098, 0.0652], ["S", 0.0327, 0.1775, 0.0045], ["S", 0.0326, 0.1761, 0.127], ["W", 0.5317, 0.8428, 0.0658], ["S", 0.1988, 0.51, 0.0045], ["S", 0.2014, 0.5098, 0.1258], ["W", 0.5322, 0.3428, 0.0666], ["S", 0.1994, 0.0098, 0.0047], ["S", 0.1989, 0.0101, 0.1271], ["W", 0.699, 0.6772, 0.0663], ["S", 0.3669, 0.343, 0.0045], ["S", 0.3649, 0.3438, 0.127], ["W", 0.8665, 0.0099, 0.0654], ["S", 0.5334, 0.6772, 0.0045], ["S", 0.5315, 0.6763, 0.127], ["W", 0.6989, 0.1771, 0.0666], ["S", 0.3652, 0.8434, 0.0047], ["S", 0.3651, 0.8427, 0.1271], ["W", 0.8656, 0.5109, 0.0673], ["S", 0.5335, 0.1773, 0.0053], ["S", 0.5325, 0.1764, 0.1279], ["W", 0.0323, 0.8443, 0.0658], ["S", 0.6996, 0.5097, 0.0058], ["S", 0.6984, 0.5111, 0.128], ["W", 0.0338, 0.3432, 0.0663], ["S", 0.6989, 0.0113, 0.0049], ["S", 0.6999, 0.0095, 0.126], ["O", 0.385, 0.4611, 0.7002], ["Hf", 0.2479, 0.0955, 0.7514], ["Al", 0.4582, 0.2653, 0.2894], ["Al", 0.8377, 0.5504, 0.7923], ["O", 0.7813, 0.9903, 0.5242], ["O", 0.0774, 0.0268, 0.8078], ["O", 0.948, 0.2364, 0.4533], ["Al", 0.9029, 0.3763, 0.4426], ["O", 0.0688, 0.0311, 0.5589], ["O", 0.9031, 0.214, 0.3214], ["Al", 0.6389, 0.8348, 0.4931], ["O", 0.2776, 0.9714, 0.5833], ["O", 0.0903, 0.7088, 0.3995], ["Al", 0.8923, 0.9819, 0.5753], ["O", 0.96, 0.8677, 0.4305], ["Al", 0.7543, 0.3835, 0.6836], ["Al", 0.712, 0.0843, 0.6407], ["Al", 0.6765, 0.6585, 0.8026], ["O", 0.156, 0.6074, 0.2175], ["O", 0.6129, 0.0285, 0.8532], ["Hf", 0.7555, 0.7572, 0.3965], ["O", 0.6429, 0.678, 0.4724], ["Al", 0.1112, 0.3063, 0.419], ["Al", 0.6282, 0.7442, 0.6069], ["Hf", 0.5829, 0.6538, 0.2855], ["O", 0.7608, 0.4422, 0.6211], ["O", 0.1596, 0.2819, 0.6286], ["O", 0.6036, 0.3874, 0.7113], ["Al", 0.2296, 0.8211, 0.7348], ["O", 0.8591, 0.9239, 0.7378], ["O", 0.2683, 0.8435, 0.6676], ["O", 0.9728, 0.5432, 0.4743], ["O", 0.2668, 0.1839, 0.2786], ["O", 0.6357, 0.8691, 0.6538], ["O", 0.6242, 0.9419, 0.7574], ["Hf", 0.2244, 0.9627, 0.2838], ["O", 0.1018, 0.423, 0.6876], ["Al", 0.6019, 0.1058, 0.2819], ["O", 0.0923, 0.7897, 0.5072], ["O", 0.9854, 0.4602, 0.5716], ["O", 0.7405, 0.7298, 0.2369], ["O", 0.057, 0.8776, 0.2414], ["O", 0.5215, 0.7343, 0.5548], ["O", 0.8959, 0.737, 0.3289], ["O", 0.7976, 0.6036, 0.428], ["Al", 0.0921, 0.6076, 0.5275], ["Al", 0.673, 0.534, 0.4789], ["O", 0.9887, 0.5137, 0.314], ["O", 0.4913, 0.8687, 0.4836], ["O", 0.3715, 0.9796, 0.759], ["Al", 0.9656, 0.8781, 0.7712], ["O", 0.9869, 0.7122, 0.611], ["O", 0.7224, 0.8387, 0.3254], ["Al", 0.5464, 0.0465, 0.7414], ["Al", 0.6858, 0.9325, 0.8237], ["O", 0.5046, 0.0903, 0.4124], ["Al", 0.1649, 0.7897, 0.6107], ["O", 0.6439, 0.7661, 0.8399], ["O", 0.774, 0.2661, 0.9022], ["Hf", 0.11, 0.2195, 0.3029], ["O", 0.2988, 0.3622, 0.4339], ["O", 0.5363, 0.4394, 0.2597], ["Al", 0.4054, 0.4241, 0.3748], ["O", 0.4197, 0.6699, 0.2682], ["O", 0.8591, 0.0794, 0.8288], ["O", 0.1946, 0.2782, 0.8497], ["O", 0.6464, 0.2164, 0.7754], ["O", 0.6362, 0.599, 0.6337], ["Al", 0.1954, 0.632, 0.4188], ["O", 0.8642, 0.718, 0.8031], ["O", 0.875, 0.0807, 0.629], ["O", 0.09, 0.1573, 0.3822], ["O", 0.689, 0.2863, 0.2913], ["O", 0.1951, 0.7657, 0.3002], ["O", 0.391, 0.2362, 0.7986], ["O", 0.6957, 0.039, 0.2453], ["O", 0.8803, 0.5156, 0.7278], ["O", 0.4398, 0.0946, 0.2689], ["O", 0.016, 0.2375, 0.5488], ["Al", 0.7859, 0.0244, 0.3064], ["O", 0.2701, 0.4137, 0.3335], ["Hf", 0.2186, 0.5869, 0.2871], ["O", 0.5629, 0.5868, 0.3633], ["O", 0.7993, 0.798, 0.5821], ["O", 0.0883, 0.4509, 0.4028], ["O", 0.3253, 0.2873, 0.5397], ["O", 0.8142, 0.2574, 0.68], ["Hf", 0.8045, 0.2377, 0.8299], ["Hf", 0.0383, 0.4778, 0.7516], ["O", 0.2369, 0.623, 0.4855], ["O", 0.1887, 0.6645, 0.764], ["Al", 0.5562, 0.5178, 0.6926], ["O", 0.3242, 0.1327, 0.68], ["O", 0.1805, 0.9768, 0.3546], ["Al", 0.8975, 0.8393, 0.2717], ["Al", 0.1637, 0.2196, 0.5671], ["Al", 0.3745, 0.7385, 0.5281], ["O", 0.5459, 0.0643, 0.6689], ["Al", 0.1726, 0.9689, 0.527], ["Al", 0.215, 0.3448, 0.6914], ["O", 0.0024, 0.3091, 0.793], ["Al", 0.3556, 0.2693, 0.4761], ["O", 0.7783, 0.2905, 0.4965], ["O", 0.1485, 0.2138, 0.7402], ["Al", 0.7939, 0.3826, 0.5581], ["O", 0.3515, 0.7338, 0.3831], ["Al", 0.5864, 0.2707, 0.404], ["O", 0.7644, 0.2016, 0.5832], ["Al", 0.1154, 0.0183, 0.4087], ["O", 0.4748, 0.3056, 0.358], ["O", 0.238, 0.7076, 0.5733], ["O", 0.6863, 0.892, 0.4236], ["Hf", 0.9814, 0.3067, 0.6212], ["Hf", 0.5174, 0.9194, 0.4028], ["Al", 0.3704, 0.0263, 0.6462], ["Al", 0.025, 0.6838, 0.3347], ["O", 0.9427, 0.0236, 0.2811], ["Al", 0.8042, 0.6275, 0.5983], ["Al", 0.9783, 0.7071, 0.4502], ["Al", 0.8496, 0.1772, 0.5147], ["Al", 0.6886, 0.8487, 0.7171], ["O", 0.2307, 0.0803, 0.4667], ["Al", 0.5596, 0.321, 0.7768], ["O", 0.9049, 0.4567, 0.8215], ["O", 0.6233, 0.0136, 0.3344], ["Al", 0.8471, 0.3434, 0.3272], ["O", 0.7753, 0.3415, 0.3917], ["O", 0.6303, 0.668, 0.7368], ["O", 0.6561, 0.4841, 0.8092], ["Al", 0.0382, 0.1659, 0.7993], ["O", 0.7539, 0.5263, 0.5365], ["O", 0.1294, 0.3775, 0.2522], ["O", 0.1042, 0.8748, 0.7392], ["O", 0.541, 0.3567, 0.4579], ["H", 0.6082, 0.4602, 0.2336], ["H", 0.0669, 0.3694, 0.2242], ["H", 0.1249, 0.6752, 0.2165], ["H", 0.7226, 0.0463, 0.2088], ["H", 0.1801, 0.2363, 0.884], ["H", 0.8207, 0.358, 0.9179], ["H", 0.6005, 0.0336, 0.8903], ["H", 0.2771, 0.274, 0.8354]]}, "structure_after_r2scan": {"lattice_angstrom": [[10.97, 0.0, 0.0], [-5.485, 9.5, 0.0], [0.0, 0.0, 25.553]], "sites_fractional": [["W", 0.2887, 0.7509, 0.0645], ["S", 0.9565, 0.4202, 0.0041], ["S", 0.9548, 0.417, 0.1259], ["W", 0.455, 0.0848, 0.0649], ["S", 0.1215, 0.7514, 0.0034], ["S", 0.1229, 0.7532, 0.1257], ["W", 0.2891, 0.2515, 0.0646], ["S", 0.9552, 0.9179, 0.0027], ["S", 0.9546, 0.9182, 0.126], ["W", 0.4559, 0.5852, 0.0638], ["S", 0.1226, 0.2515, 0.0029], ["S", 0.1221, 0.2508, 0.1258], ["W", 0.6215, 0.9174, 0.0643], ["S", 0.2887, 0.5848, 0.0026], ["S", 0.2908, 0.5848, 0.1256], ["W", 0.6222, 0.4182, 0.0649], ["S", 0.2888, 0.0849, 0.0032], ["S", 0.2882, 0.0848, 0.1263], ["W", 0.7885, 0.7518, 0.0645], ["S", 0.456, 0.4177, 0.003], ["S", 0.4553, 0.419, 0.1259], ["W", 0.9555, 0.0842, 0.0641], ["S", 0.6227, 0.7521, 0.0025], ["S", 0.6213, 0.7514, 0.1257], ["W", 0.7882, 0.2516, 0.0643], ["S", 0.4551, 0.9185, 0.0031], ["S", 0.4551, 0.9175, 0.1261], ["W", 0.9553, 0.5855, 0.0652], ["S", 0.6211, 0.2514, 0.0034], ["S", 0.622, 0.2513, 0.1264], ["W", 0.1216, 0.9186, 0.0645], ["S", 0.7889, 0.5847, 0.0034], ["S", 0.7885, 0.5857, 0.1264], ["W", 0.1232, 0.4187, 0.0647], ["S", 0.7883, 0.0844, 0.0031], ["S", 0.7891, 0.0847, 0.1251], ["O", 0.3597, 0.4431, 0.699], ["Hf", 0.2238, 0.0769, 0.7515], ["Al", 0.453, 0.2459, 0.2909], ["Al", 0.8129, 0.532, 0.7926], ["O", 0.7566, 0.9714, 0.5246], ["O", 0.0533, 0.0085, 0.8072], ["O", 0.9256, 0.2177, 0.4531], ["Al", 0.8805, 0.3574, 0.4424], ["O", 0.044, 0.0125, 0.559], ["O", 0.8742, 0.1935, 0.3222], ["Al", 0.6145, 0.8158, 0.4935], ["O", 0.2526, 0.953, 0.5836], ["O", 0.0643, 0.6866, 0.3985], ["Al", 0.8673, 0.9631, 0.5759], ["O", 0.9366, 0.8483, 0.43], ["Al", 0.7291, 0.3645, 0.6842], ["Al", 0.6873, 0.0671, 0.6414], ["Al", 0.6521, 0.6402, 0.8037], ["O", 0.1339, 0.581, 0.2155], ["O", 0.5976, 0.0171, 0.8564], ["Hf", 0.7317, 0.7386, 0.397], ["O", 0.6202, 0.6604, 0.473], ["Al", 0.087, 0.287, 0.4171], ["Al", 0.6035, 0.7248, 0.6077], ["Hf", 0.5627, 0.6357, 0.2856], ["O", 0.7368, 0.4233, 0.6216], ["O", 0.133, 0.2617, 0.6287], ["O", 0.5786, 0.3682, 0.7122], ["Al", 0.2071, 0.8031, 0.7353], ["O", 0.8333, 0.9027, 0.7378], ["O", 0.245, 0.8263, 0.668], ["O", 0.9493, 0.5241, 0.474], ["O", 0.2537, 0.1677, 0.2805], ["O", 0.6101, 0.8491, 0.6547], ["O", 0.6003, 0.9239, 0.7587], ["Hf", 0.2047, 0.9423, 0.2847], ["O", 0.0763, 0.4045, 0.6874], ["Al", 0.5762, 0.0786, 0.281], ["O", 0.067, 0.7704, 0.5071], ["O", 0.9612, 0.4421, 0.5718], ["O", 0.7202, 0.7132, 0.2369], ["O", 0.0394, 0.865, 0.2415], ["O", 0.4967, 0.7141, 0.5555], ["O", 0.8738, 0.7172, 0.3278], ["O", 0.7726, 0.5838, 0.4283], ["Al", 0.0675, 0.589, 0.5274], ["Al", 0.6492, 0.5159, 0.4796], ["O", 0.9592, 0.4898, 0.3125], ["O", 0.4661, 0.8476, 0.484], ["O", 0.3487, 0.9616, 0.7599], ["Al", 0.9415, 0.8591, 0.7708], ["O", 0.9625, 0.6938, 0.6127], ["O", 0.7021, 0.8204, 0.326], ["Al", 0.5241, 0.0298, 0.7425], ["Al", 0.6636, 0.9164, 0.8249], ["O", 0.4836, 0.0716, 0.4136], ["Al", 0.1407, 0.771, 0.6112], ["O", 0.6214, 0.7497, 0.8409], ["O", 0.8004, 0.2578, 0.9068], ["Hf", 0.0943, 0.1976, 0.3019], ["O", 0.2746, 0.3417, 0.4331], ["O", 0.5222, 0.4218, 0.262], ["Al", 0.3824, 0.4036, 0.3742], ["O", 0.3961, 0.6463, 0.2685], ["O", 0.8372, 0.0618, 0.8281], ["O", 0.1686, 0.2597, 0.8497], ["O", 0.6226, 0.1981, 0.7774], ["O", 0.6135, 0.5806, 0.6349], ["Al", 0.1706, 0.612, 0.4187], ["O", 0.8401, 0.6997, 0.8032], ["O", 0.8488, 0.0615, 0.6294], ["O", 0.0663, 0.1365, 0.3814], ["O", 0.6515, 0.26, 0.2935], ["O", 0.1695, 0.7411, 0.299], ["O", 0.3659, 0.2168, 0.7992], ["O", 0.6775, 0.0214, 0.2445], ["O", 0.8556, 0.4978, 0.7279], ["O", 0.416, 0.0678, 0.2665], ["O", 0.9899, 0.2177, 0.5493], ["Al", 0.7646, 0.006, 0.3071], ["O", 0.2441, 0.3936, 0.3343], ["Hf", 0.1946, 0.5631, 0.2864], ["O", 0.5397, 0.5671, 0.3634], ["O", 0.7747, 0.7793, 0.5826], ["O", 0.0636, 0.4318, 0.4022], ["O", 0.3004, 0.2723, 0.5398], ["O", 0.7891, 0.2386, 0.681], ["Hf", 0.7876, 0.2228, 0.8324], ["Hf", 0.0131, 0.4595, 0.7514], ["O", 0.2122, 0.603, 0.4856], ["O", 0.1638, 0.6454, 0.7642], ["Al", 0.5311, 0.4986, 0.6934], ["O", 0.3009, 0.1149, 0.6804], ["O", 0.1598, 0.9573, 0.3553], ["Al", 0.8778, 0.8219, 0.2715], ["Al", 0.1383, 0.2009, 0.567], ["Al", 0.3494, 0.7173, 0.5283], ["O", 0.5216, 0.046, 0.6698], ["Al", 0.1471, 0.9493, 0.5272], ["Al", 0.1896, 0.3266, 0.691], ["O", 0.9781, 0.2907, 0.7924], ["Al", 0.331, 0.2513, 0.4765], ["O", 0.7556, 0.2724, 0.4966], ["O", 0.1256, 0.1967, 0.74], ["Al", 0.7694, 0.3643, 0.5584], ["O", 0.3273, 0.7147, 0.3837], ["Al", 0.5634, 0.2521, 0.4061], ["O", 0.739, 0.1834, 0.5837], ["Al", 0.0925, 0.999, 0.4087], ["O", 0.4542, 0.2862, 0.3594], ["O", 0.2132, 0.6889, 0.5733], ["O", 0.6627, 0.8736, 0.4239], ["Hf", 0.9561, 0.2879, 0.6213], ["Hf", 0.4933, 0.8994, 0.4034], ["Al", 0.3464, 0.0083, 0.6465], ["Al", 0.9993, 0.6602, 0.3336], ["O", 0.9216, 0.006, 0.2811], ["Al", 0.7802, 0.6085, 0.5993], ["Al", 0.9539, 0.687, 0.4496], ["Al", 0.8255, 0.1581, 0.5143], ["Al", 0.6623, 0.8287, 0.718], ["O", 0.2061, 0.0618, 0.4673], ["Al", 0.5351, 0.3016, 0.7779], ["O", 0.8803, 0.4385, 0.8217], ["O", 0.5955, 0.9867, 0.3334], ["Al", 0.8182, 0.3212, 0.3276], ["O", 0.7507, 0.3226, 0.3922], ["O", 0.603, 0.6477, 0.738], ["O", 0.6315, 0.4653, 0.8101], ["Al", 0.0146, 0.1478, 0.7988], ["O", 0.7315, 0.5092, 0.537], ["O", 0.1052, 0.3538, 0.2523], ["O", 0.0811, 0.8559, 0.7395], ["O", 0.517, 0.3376, 0.4595], ["H", 0.6017, 0.4478, 0.239], ["H", 0.0463, 0.3458, 0.223], ["H", 0.1035, 0.6497, 0.2151], ["H", 0.7232, 0.0489, 0.2108], ["H", 0.1506, 0.2236, 0.8851], ["H", 0.8605, 0.3509, 0.9206], ["H", 0.567, 0.0082, 0.8921], ["H", 0.2516, 0.2535, 0.8375]]}, "definitions": "The barrier for holes is the channel's valence edge less the insulator's, and that for electrons is the insulator's conduction edge less the channel's. By our own rule, the glass's valence edge passes over one filled level for every 20 anions, which in oxides usually puts it 0.2 to 0.7 eV under the highest, and with nitrogen can put it further. Its conduction edge passes over up to as many empty levels that are spread over fewer than ten atoms.", "run_times": ["r²SCAN and HSE06 on the channel in our DFT code, 2 runs (3 to 12 atoms): 22 to 28 s each on 16 vCPUs (AMD EPYC, Intel Xeon).", "melt, quench and vibrations of the glass with PET-MAD, 6 runs (117 atoms): 940 to 1,363 s each on 4 vCPUs (Intel Xeon).", "r²SCAN relaxation of the glass in our DFT code, 6 runs (117 atoms): 84 to 136 s each on 16 vCPUs (AMD EPYC).", "levels of the glass in our DFT code, once with HSE06 and twice with dielectric-dependent PBE0, 6 runs (117 atoms): 218 to 411 s each on 16 vCPUs (AMD EPYC).", "melt and quench of the film with PET-MAD, 16 runs (142 atoms): 1,001 to 2,588 s each on 4 vCPUs (AMD EPYC, Intel Xeon).", "relaxation of the sheet on the film with PET-MAD and D3, 16 runs (178 atoms): 310 to 1,304 s each on 4 vCPUs (AMD EPYC, Intel Xeon).", "r²SCAN+rVV10 relaxation of the stack in our DFT code, 16 runs (178 atoms): 63 to 173 s each on 16 vCPUs (AMD EPYC, Intel Xeon)."]}